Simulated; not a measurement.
{"material": "La₀.₅Bi₀.₅InO₃/LaIn₀.₅Lu₀.₅O₃ on LaIn₀.₅Lu₀.₅O₃(001)", "family": "junctions of perovskite oxides", "design": {"substrate": "LaIn0.5Lu0.5O3", "face": "001", "first": "La0.5Bi0.5InO3", "second": "LaIn0.5Lu0.5O3"}, "junction": "La₀.₅Bi₀.₅InO₃/LaIn₀.₅Lu₀.₅O₃ on LaIn₀.₅Lu₀.₅O₃(001)", "structure": "perovskite", "substrate": "LaIn₀.₅Lu₀.₅O₃", "face": "(001)", "method": {"program": "dft", "version": "0.2.0 for most permittivities and relaxations of superlattices", "settings": "PAW at 520 eV. Each layer is relaxed in r²SCAN as a strained bulk crystal. Its band edges are those of a dielectric-dependent hybrid, which is PBE0 with its share of exact exchange set once to the inverse of the layer's electronic permittivity in r²SCAN. r²SCAN adds the shifts from a finer k-mesh and from spin–orbit coupling. The potentials at the atoms of an r²SCAN superlattice line up the two layers, whose middles are held while the interfaces relax, and the barriers are the mean of its two interfaces'."}, "check_against_measurements": {"summary": "The barrier for holes was compared with five measured junctions (Schafranek et al., 2011; Treske et al., 2015; Baniecki et al., 2017; Kim et al., 2019; Hoffmann et al., 2026), which are too few for a verdict. Two of the five are photoemission values that their authors think 0.3 and 0.4 eV too small, and two more junctions were left out since laboratories disagree. Its mean error was 0.58 eV in a value, more than the measured values' mean size of 0.34 eV, and 0.43 eV in a change between two junctions, which beats predicting no change (0.73 eV) only through one of the five. Two barriers calculated as 1.1 eV were measured as 0.16 and 0.30 eV, and one calculated as −0.54 eV as 0.15 eV. HSE06, which hadn't been chosen beforehand, did better on the same five, with 0.37 eV in a value and 0.16 eV in a change. The barrier for electrons did worse than predicting no change, with a mean error of 1.2 eV on six junctions, whose values were derived from valence offsets and gaps, or from tunnelling fits that their authors call underestimates (Kim et al., 2017 and 2019; Cho et al., 2021). Alloys and the gaps are unchecked.", "properties": {"barrier for holes": {"bar": "missed, with too few cases, an error in a change of 0.43 eV, against a bar of 0.35 and 0.73 for predicting no change, and an error in a value of 0.58 eV, against a bar of 0.17", "least_change_taken_as_resolved": "0.75 eV"}}, "failed": {"barrier for electrons": "an error in a change of 0.83 eV, against a bar of 0.13 and 0.27 for predicting no change"}}, "warnings": "An alloy is one small ordered cell, the interfaces are undoped, and the atoms don't vibrate. Whether a layer could be grown, or would relax its strain, separate or take another structure, is untested. Each bulk layer keeps a centre of inversion, so a ferroelectric is calculated unpolarised. The superlattice's free planes can polarise. In five junctions with a titanate, barring their moves in the plane changed the r²SCAN line-up by up to 0.05 eV. Relaxed in the DFT code's r²SCAN, eleven alloys' lattice constants lay from 0.1% below to 0.8% above the interpolated ones, so an alloy's strains can be out by that much. Two B cations in equal amounts are in rock-salt order, whose gap may be far from a random alloy's. The layers share an AO plane at one interface and a BO₂ plane at the other, and the barriers are the mean of the two. Those planes leave no charge even where the cations' valences differ, so any electron gas is left out.", "definitions": "The barrier for electrons is the second layer's conduction edge less the first's, and that for holes is the first's valence edge less the second's. Of the four methods, the last is the result, and the only one that the check against measurements speaks of. The substrate only sets the lattice in the plane. Strain is positive under tension, against a lattice that in an alloy is interpolated linearly between calculated ones.", "barriers_from_the_first_layer_into_the_second_eV": {"r²SCAN": {"electrons": 0.928, "holes": -0.087}, "HSE06": {"electrons": 0.99, "holes": 0.235}, "dielectric-dependent hybrid": {"electrons": 1.081, "holes": 0.381}, "that hybrid with spin–orbit coupling": {"electrons": 1.618, "holes": 0.26}}, "calculated_alignment": "straddling (type I)", "layers": [{"material": "La₀.₅Bi₀.₅InO₃", "is_an_ordered_model_of_an_alloy": true, "strains_along_the_cell_vectors_in_the_plane_percent": [1.07, 1.07], "principal_strains_in_the_plane_percent": [1.07, 1.07], "strain_along_the_growth_percent": -0.9, "mean_bonds_A": {"In–O": 2.186}, "mean_B_O_B_angles_degrees": {"in the plane": 142.7, "across the plane": 139.6}, "electronic_permittivity_r2scan": 5.15, "share_of_exact_exchange": 0.194, "orbitals_of_the_edges_r2scan": {"valence": {"O 2p": 0.836, "La 5d": 0.011, "Bi 6s": 0.127, "Bi 6p": 0.006}, "conduction": {"O 2s": 0.15, "O 2p": 0.177, "In 5s": 0.369, "In 5p": 0.021, "La 6s": 0.071, "La 5d": 0.016, "La 4f": 0.007, "Bi 6s": 0.032, "Bi 6p": 0.151}}, "gap_eV": {"r²SCAN": 3.496, "HSE06": 4.219, "dielectric-dependent hybrid": 4.488, "that hybrid with spin–orbit coupling": 3.96}, "structure_before_relaxing_A": {"symbols": ["O", "O", "O", "O", "O", "O", "O", "O", "O", "O", "O", "O", "In", "In", "In", "In", "La", "Bi", "La", "Bi"], "cell": [[5.877, 0.0, 0.0], [0.0, 5.877, 0.0], [0.0, 0.0, 8.171834]], "positions": [[1.322325, 1.616175, -0.204287], [4.260825, 1.322325, 0.204287], [1.616175, 4.554675, -0.204287], [4.554675, 4.260825, 0.204287], [0.293862, 0.0, 2.042958], [2.644638, 2.9385, 2.042958], [1.322325, 1.616175, 4.290204], [4.260825, 1.322325, 3.88163], [1.616175, 4.554675, 4.290204], [4.554675, 4.260825, 3.88163], [-0.293862, 0.0, 6.128875], [3.232362, 2.9385, 6.128875], [0.0, 0.0, 0.0], [2.9385, 2.9385, 0.0], [0.0, 0.0, 4.085917], [2.9385, 2.9385, 4.085917], [2.9385, 0.0, 2.042958], [0.0, 2.9385, 2.042958], [2.9385, 0.0, 6.128875], [0.0, 2.9385, 6.128875]]}, "structure_after_relaxing_A": {"symbols": ["O", "O", "O", "O", "O", "O", "O", "O", "O", "O", "O", "O", "In", "In", "In", "In", "La", "Bi", "La", "Bi"], "cell": [[5.877, 0.0, 0.0], [0.0, 5.877, 0.0], [0.0, 0.0, 8.150165]], "positions": [[1.118799, 1.812714, 7.605342], [4.007748, 1.10505, 0.396012], [1.869252, 4.77195, 7.754153], [4.758201, 4.064286, 0.544823], [0.644911, 0.258694, 2.037541], [2.171504, 3.183736, 2.037541], [1.118799, 1.812714, 4.619905], [4.007748, 1.10505, 3.67907], [1.869252, 4.77195, 4.471094], [4.758201, 4.064286, 3.530259], [5.232089, -0.258694, 6.112623], [3.705496, 2.693264, 6.112623], [-0.0, 0.0, -0.0], [2.9385, 2.9385, 0.0], [-0.0, 0.0, 4.075082], [2.9385, 2.9385, 4.075082], [2.966221, -0.26727, 2.037541], [-0.068819, 2.736948, 2.037541], [2.910779, 0.26727, 6.112623], [0.068819, 3.140052, 6.112623]]}}, {"material": "LaIn₀.₅Lu₀.₅O₃", "is_an_ordered_model_of_an_alloy": true, "strains_along_the_cell_vectors_in_the_plane_percent": [0.0, 0.0], "principal_strains_in_the_plane_percent": [0.0, 0.0], "strain_along_the_growth_percent": 0.04, "mean_bonds_A": {"In–O": 2.18, "Lu–O": 2.2}, "warning": "The spin–orbit shift of a valence edge with Lu 4f in it is r²SCAN's, and is too large. In LaLuO₃ the DFT code gives 0.21 eV in r²SCAN, and 0.04 eV in the hybrid itself.", "mean_B_O_B_angles_degrees": {"in the plane": 144.4, "across the plane": 141.1}, "electronic_permittivity_r2scan": 4.4, "share_of_exact_exchange": 0.227, "orbitals_of_the_edges_r2scan": {"valence": {"O 2p": 0.792, "In 4d": 0.012, "Lu 4f": 0.16, "La 5p": 0.019, "La 5d": 0.01}, "conduction": {"O 2s": 0.22, "O 2p": 0.102, "In 5s": 0.15, "Lu 5s": 0.007, "Lu 6s": 0.076, "Lu 5d": 0.006, "La 5s": 0.024, "La 6s": 0.285, "La 5d": 0.006, "La 4f": 0.125}}, "gap_eV": {"r²SCAN": 4.337, "HSE06": 5.445, "dielectric-dependent hybrid": 5.95, "that hybrid with spin–orbit coupling": 5.838}, "structure_before_relaxing_A": {"symbols": ["O", "O", "O", "O", "O", "O", "O", "O", "O", "O", "O", "O", "In", "Lu", "Lu", "In", "La", "La", "La", "La"], "cell": [[5.877, 0.0, 0.0], [0.0, 5.877, 0.0], [0.0, 0.0, 8.311]], "positions": [[1.322325, 1.616175, -0.207783], [4.260825, 1.322325, 0.207783], [1.616175, 4.554675, -0.207783], [4.554675, 4.260825, 0.207783], [0.293838, 0.0, 2.07775], [2.644662, 2.9385, 2.07775], [1.322325, 1.616175, 4.363283], [4.260825, 1.322325, 3.947717], [1.616175, 4.554675, 4.363283], [4.554675, 4.260825, 3.947717], [-0.293838, 0.0, 6.23325], [3.232338, 2.9385, 6.23325], [0.0, 0.0, 0.0], [2.9385, 2.9385, 0.0], [0.0, 0.0, 4.1555], [2.9385, 2.9385, 4.1555], [2.9385, 0.0, 2.07775], [0.0, 2.9385, 2.07775], [2.9385, 0.0, 6.23325], [0.0, 2.9385, 6.23325]]}, "structure_after_relaxing_A": {"symbols": ["O", "O", "O", "O", "O", "O", "O", "O", "O", "O", "O", "O", "In", "Lu", "Lu", "In", "La", "La", "La", "La"], "cell": [[5.877, 0.0, 0.0], [0.0, 5.877, 0.0], [0.044975, 0.0, 8.314059]], "positions": [[1.195576, 1.771792, 7.817472], [4.122791, 1.163849, 0.525504], [1.799184, 4.713151, 7.788555], [4.726399, 4.105208, 0.496587], [0.694653, 0.269253, 2.068892], [2.266335, 3.207753, 2.088138], [1.206779, 1.774651, 4.682533], [4.111589, 1.166708, 3.660442], [1.810386, 4.710292, 4.653617], [4.715196, 4.102349, 3.631526], [5.227322, -0.269253, 6.245167], [3.65564, 2.669247, 6.225921], [0.0, -0.0, 0.0], [2.9385, 2.9385, 0.0], [0.022488, -0.0, 4.157029], [2.960988, 2.9385, 4.157029], [3.02296, -0.269315, 2.095661], [-0.061973, 2.669185, 2.061369], [2.899015, 0.269315, 6.218398], [0.106948, 3.207815, 6.25269]]}}], "superlattice": {"thicknesses_A": {"La₀.₅Bi₀.₅InO₃": 22.4, "LaIn₀.₅Lu₀.₅O₃": 27.0}, "atoms_held": [1, 3, 6, 8, 11, 14, 17, 20, 23, 26, 29, 31, 34, 36, 39, 42, 45, 48, 51, 53, 56, 59, 63, 66, 70, 73, 76, 79, 82, 85, 89, 92, 95, 98, 102, 105, 108, 111, 115, 118], "structure_before_relaxing_A": {"symbols": ["O", "O", "O", "O", "O", "O", "O", "O", "O", "O", "O", "O", "O", "O", "O", "O", "O", "O", "O", "O", "O", "O", "O", "O", "O", "O", "O", "O", "O", "O", "O", "O", "O", "In", "In", "In", "In", "In", "In", "In", "In", "In", "In", "In", "La", "La", "La", "Bi", "Bi", "Bi", "La", "La", "Bi", "Bi", "Bi", "O", "O", "O", "O", "O", "O", "O", "O", "O", "O", "O", "O", "O", "O", "O", "O", "O", "O", "O", "O", "O", "O", "O", "O", "O", "O", "O", "O", "O", "O", "O", "O", "O", "O", "O", "O", "O", "O", "O", "In", "In", "In", "Lu", "Lu", "Lu", "Lu", "Lu", "Lu", "Lu", "In", "In", "In", "La", "La", "La", "La", "La", "La", "La", "La", "La", "La", "La", "La", "La"], "cell": [[5.877, 0.0, 0.0], [0.0, 5.877, 0.0], [0.146169, 0.0, 49.433646]], "positions": [[1.264968, 1.812714, 48.888823], [1.118799, 1.812714, 7.605342], [1.118799, 1.812714, 15.755507], [4.007748, 1.10505, 8.546177], [4.007748, 1.10505, 16.696342], [2.015421, 4.77195, 49.037634], [1.869252, 4.77195, 7.754153], [1.869252, 4.77195, 15.904318], [4.758201, 4.064286, 8.694988], [4.758201, 4.064286, 16.845153], [0.644911, 0.258694, 2.037541], [0.644911, 0.258694, 10.187706], [0.644911, 0.258694, 18.337871], [2.171504, 3.183736, 2.037541], [2.171504, 3.183736, 10.187706], [2.171504, 3.183736, 18.337871], [1.118799, 1.812714, 4.619905], [1.118799, 1.812714, 12.77007], [1.118799, 1.812714, 20.920235], [4.007748, 1.10505, 3.67907], [4.007748, 1.10505, 11.829235], [4.007748, 1.10505, 19.9794], [1.869252, 4.77195, 4.471094], [1.869252, 4.77195, 12.621259], [1.869252, 4.77195, 20.771424], [4.758201, 4.064286, 3.530259], [4.758201, 4.064286, 11.680424], [4.758201, 4.064286, 19.830589], [5.232089, 5.618306, 6.112623], [5.232089, 5.618306, 14.262788], [3.705496, 2.693264, 6.112623], [3.705496, 2.693264, 14.262788], [3.705496, 2.693264, 22.412953], [-0.0, -0.0, 0.0], [5.877, -0.0, 8.150165], [5.877, -0.0, 16.30033], [2.9385, 2.9385, 8.150165], [2.9385, 2.9385, 16.30033], [5.877, -0.0, 4.075082], [5.877, -0.0, 12.225247], [5.877, -0.0, 20.375412], [2.9385, 2.9385, 4.075082], [2.9385, 2.9385, 12.225247], [2.9385, 2.9385, 20.375412], [2.966221, 5.60973, 2.037541], [2.966221, 5.60973, 10.187706], [2.966221, 5.60973, 18.337871], [5.808181, 2.736948, 2.037541], [5.808181, 2.736948, 10.187706], [5.808181, 2.736948, 18.337871], [2.910779, 0.26727, 6.112623], [2.910779, 0.26727, 14.262788], [0.068819, 3.140052, 6.112623], [0.068819, 3.140052, 14.262788], [0.068819, 3.140052, 22.412953], [1.161845, 1.771792, 23.994882], [1.20682, 1.771792, 32.308941], [1.251795, 1.771792, 40.623], [4.134035, 1.163849, 25.016973], [4.17901, 1.163849, 33.331032], [4.223985, 1.163849, 41.645091], [4.122791, 1.163849, 0.525504], [1.765453, 4.713151, 23.965965], [1.810428, 4.713151, 32.280024], [1.855403, 4.713151, 40.594083], [4.737643, 4.105208, 24.988056], [4.782618, 4.105208, 33.302115], [4.827593, 4.105208, 41.616174], [4.726399, 4.105208, 0.496587], [0.705897, 0.269253, 26.560361], [0.750872, 0.269253, 34.87442], [0.795847, 0.269253, 43.188479], [2.277579, 3.207753, 26.579607], [2.322554, 3.207753, 34.893666], [2.367529, 3.207753, 43.207725], [1.218023, 1.774651, 29.174002], [1.262998, 1.774651, 37.488061], [1.307973, 1.774651, 45.80212], [4.122833, 1.166708, 28.151911], [4.167808, 1.166708, 36.46597], [4.212783, 1.166708, 44.780029], [1.82163, 4.710292, 29.145086], [1.866605, 4.710292, 37.459145], [1.91158, 4.710292, 45.773204], [4.72644, 4.102349, 28.122995], [4.771415, 4.102349, 36.437054], [4.81639, 4.102349, 44.751113], [5.193591, 5.607747, 22.422577], [5.238566, 5.607747, 30.736636], [5.283541, 5.607747, 39.050695], [5.328516, 5.607747, 47.364754], [3.666884, 2.669247, 30.71739], [3.711859, 2.669247, 39.031449], [3.756834, 2.669247, 47.345508], [5.888244, -0.0, 24.491469], [5.933219, -0.0, 32.805528], [5.978194, -0.0, 41.119587], [2.949744, 2.9385, 24.491469], [2.994719, 2.9385, 32.805528], [3.039694, 2.9385, 41.119587], [2.9385, 2.9385, 0.0], [5.910732, -0.0, 28.648498], [5.955707, -0.0, 36.962557], [6.000682, -0.0, 45.276616], [2.972232, 2.9385, 28.648498], [3.017207, 2.9385, 36.962557], [3.062182, 2.9385, 45.276616], [3.034204, 5.607685, 26.58713], [3.079179, 5.607685, 34.901189], [3.124154, 5.607685, 43.215248], [5.826271, 2.669185, 26.552838], [5.871246, 2.669185, 34.866897], [5.916221, 2.669185, 43.180956], [2.865284, 0.269315, 22.395808], [2.910259, 0.269315, 30.709867], [2.955234, 0.269315, 39.023926], [3.000209, 0.269315, 47.337985], [0.118192, 3.207815, 30.744159], [0.163167, 3.207815, 39.058218], [0.208142, 3.207815, 47.372277]]}, "structure_after_relaxing_A": {"symbols": ["O", "O", "O", "O", "O", "O", "O", "O", "O", "O", "O", "O", "O", "O", "O", "O", "O", "O", "O", "O", "O", "O", "O", "O", "O", "O", "O", "O", "O", "O", "O", "O", "O", "In", "In", "In", "In", "In", "In", "In", "In", "In", "In", "In", "La", "La", "La", "Bi", "Bi", "Bi", "La", "La", "Bi", "Bi", "Bi", "O", "O", "O", "O", "O", "O", "O", "O", "O", "O", "O", "O", "O", "O", "O", "O", "O", "O", "O", "O", "O", "O", "O", "O", "O", "O", "O", "O", "O", "O", "O", "O", "O", "O", "O", "O", "O", "O", "O", "In", "In", "In", "Lu", "Lu", "Lu", "Lu", "Lu", "Lu", "Lu", "In", "In", "In", "La", "La", "La", "La", "La", "La", "La", "La", "La", "La", "La", "La", "La"], "cell": [[5.877, 0.0, 0.0], [0.0, 5.877, 0.0], [0.146169, 0.0, 49.433646]], "positions": [[1.31659, 1.728785, 48.874095], [1.118799, 1.812714, 7.605342], [1.119835, 1.809946, 15.755405], [4.007748, 1.10505, 8.546177], [4.01105, 1.102875, 16.6942], [1.904148, 4.691787, 48.908459], [1.869252, 4.77195, 7.754153], [1.86984, 4.768908, 15.905903], [4.758201, 4.064286, 8.694988], [4.759484, 4.061092, 16.845535], [0.654632, 0.230278, 2.044019], [0.644911, 0.258694, 10.187706], [0.649304, 0.256672, 18.3438], [2.173773, 3.202758, 2.050175], [2.171504, 3.183736, 10.187706], [2.174391, 3.175881, 18.34217], [1.112224, 1.818337, 4.622008], [1.118799, 1.812714, 12.77007], [1.134657, 1.798919, 20.951176], [3.994375, 1.103089, 3.69325], [4.007748, 1.10505, 11.829235], [4.021704, 1.105008, 19.961159], [1.859358, 4.770662, 4.496867], [1.869252, 4.77195, 12.621259], [1.888316, 4.772792, 20.767281], [4.747178, 4.07523, 3.514051], [4.758201, 4.064286, 11.680424], [4.76699, 4.058061, 19.833413], [5.230144, 5.615073, 6.112972], [5.232089, 5.618306, 14.262788], [3.705582, 2.698647, 6.114363], [3.705496, 2.693264, 14.262788], [3.707934, 2.671159, 22.415164], [-0.011805, 0.004639, -0.012908], [5.877, 0.0, 8.150165], [5.879125, -0.002228, 16.302731], [2.9385, 2.9385, 8.150165], [2.938312, 2.93493, 16.301915], [5.87653, 0.005707, 4.076874], [5.877, 0.0, 12.225247], [5.881822, -0.008334, 20.383895], [2.932766, 2.945266, 4.083734], [2.9385, 2.9385, 12.225247], [2.947967, 2.929748, 20.376837], [2.96636, 5.620545, 2.056984], [2.966221, 5.60973, 10.187706], [2.969349, 5.604153, 18.337446], [5.825028, 2.756877, 2.046197], [5.808181, 2.736948, 10.187706], [5.805741, 2.730202, 18.335375], [2.911591, 0.271741, 6.117311], [2.910779, 0.26727, 14.262788], [0.072643, 3.147503, 6.119172], [0.068819, 3.140052, 14.262788], [0.056741, 3.113966, 22.422219], [1.08232, 1.864153, 23.970922], [1.20682, 1.771792, 32.308941], [1.250195, 1.770448, 40.62271], [4.128316, 1.184524, 24.998764], [4.17901, 1.163849, 33.331032], [4.221452, 1.158852, 41.640899], [4.003532, 1.038887, 0.386202], [1.881038, 4.836979, 24.082679], [1.810428, 4.713151, 32.280024], [1.857342, 4.712199, 40.592132], [4.714903, 4.145167, 25.029553], [4.782618, 4.105208, 33.302115], [4.829786, 4.099571, 41.609194], [4.802308, 4.009262, 0.497314], [0.700043, 0.293958, 26.548613], [0.750872, 0.269253, 34.87442], [0.793567, 0.261039, 43.182088], [2.277537, 3.190959, 26.576354], [2.322554, 3.207753, 34.893666], [2.366533, 3.204022, 43.199704], [1.222171, 1.775731, 29.177792], [1.262998, 1.774651, 37.488061], [1.30377, 1.766603, 45.7776], [4.133283, 1.182394, 28.142637], [4.167808, 1.166708, 36.46597], [4.210798, 1.159963, 44.778008], [1.820325, 4.713134, 29.138082], [1.866605, 4.710292, 37.459145], [1.899205, 4.693698, 45.76729], [4.725566, 4.10962, 28.130043], [4.771415, 4.102349, 36.437054], [4.810877, 4.097944, 44.737257], [5.228359, 5.645339, 22.420943], [5.239162, 5.612274, 30.734327], [5.283541, 5.607747, 39.050695], [5.330345, 5.579612, 47.360596], [3.666814, 2.670415, 30.717721], [3.711859, 2.669247, 39.031449], [3.753808, 2.684137, 47.330712], [5.895873, -0.007446, 24.48251], [5.933219, 0.0, 32.805528], [5.977592, -0.003526, 41.116333], [2.952394, 2.968826, 24.507543], [2.994719, 2.9385, 32.805528], [3.040219, 2.93615, 41.115583], [2.931229, 2.906232, -0.036696], [5.910771, 0.0066, 28.645048], [5.955707, 0.0, 36.962557], [5.997546, -0.009808, 45.267558], [2.972266, 2.942707, 28.648632], [3.017207, 2.9385, 36.962557], [3.059444, 2.931944, 45.263835], [3.033694, 5.6167, 26.573136], [3.079179, 5.607685, 34.901189], [3.122693, 5.603446, 43.208661], [5.813137, 2.673974, 26.556705], [5.871246, 2.669185, 34.866897], [5.917822, 2.662833, 43.175081], [2.914942, 0.252885, 22.406122], [2.908508, 0.270262, 30.708893], [2.955234, 0.269315, 39.023926], [2.998172, 0.259251, 47.334737], [0.116887, 3.209683, 30.742773], [0.163167, 3.207815, 39.058218], [0.216541, 3.200693, 47.350645]]}}, "run_times": ["r²SCAN relaxation of a strained layer in the DFT code, 4 runs (20 atoms): 46 to 56 s each on 16 vCPUs (AMD EPYC).", "r²SCAN bands and permittivity of a strained layer in the DFT code, 2 runs (20 atoms): 89 to 184 s each on 16 vCPUs (AMD EPYC, Intel Xeon).", "r²SCAN, HSE06, dielectric-dependent hybrid and spin–orbit levels of a strained layer in the DFT code, 2 runs (20 atoms): 174 to 234 s each on 16 vCPUs (AMD EPYC).", "r²SCAN relaxation of the superlattice (120 atoms): 229 s on 16 vCPUs (AMD EPYC)."]}